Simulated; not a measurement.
{"formula": "Pd5TlP", "space_group": "P4/mmm", "property": "band gap", "method": {"name": "HSE06, without phonons or spin–orbit coupling, but for the values that name the coupling", "program": "dft", "known_error": "In our tests HSE06 closed several narrow gaps, of up to 0.3 eV, and an optical one of 0.75 eV. A zero can also be false where the real crystal has a lower symmetry."}, "values": {"band_gap_eV": 0.0, "band_gap_with_spin_orbit_eV": 0.0}, "structure": {"cell": {"a": 3.964, "c": 7.068}, "sites": [["Pd", "1a", 0, 0, 0], ["Pd", "4i", 0, 0.5, 0.3034], ["Tl", "1c", 0.5, 0.5, 0], ["P", "1b", 0, 0, 0.5]], "relaxed_in": "r²SCAN", "starting_structure": "a calculated one from the Materials Project"}, "ground_state": {"method": "r²SCAN", "program": "dft", "energy_above_hull_meV_per_atom": 0, "band_gap_eV": 0.0, "band_gap_with_spin_orbit_eV": 0.0, "magnetic_order": "none"}, "notes_on_the_results": {"notes": ["When HSE06 is made self-consistent with spin–orbit coupling, there is still no gap."]}, "run_times": {"this_property": ["HSE06 single point with band energies (7 atoms, 128 k-points, bands at 5 k-points): 57 s on 16 vCPUs (AMD EPYC).", "r²SCAN+SOC single point with band energies (7 atoms, 294 k-points, with a search for the band edges over many further k-points): 10 s on 16 vCPUs (AMD EPYC).", "HSE06+SOC single point with band energies (7 atoms, 128 k-points, bands at 3 k-points): 2.4 min on 16 vCPUs (AMD EPYC).", "Together these used 57 vCPU-minutes."]}}